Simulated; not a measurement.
{"formula": "P2TeS8", "space_group": "C2/m", "property": "dielectric response", "method": {"name": "r²SCAN perturbation theory for the field, and r²SCAN+rVV10 finite displacements for the vibrations, at 0 K", "program": "dft", "known_error": "In our tests against measurements, in r²SCAN, electronic permittivities of main-group and closed-shell compounds were typically 4% too high (65 crystals)."}, "notes": ["In our tests on crystals that have gaps under 1.5 eV and no Pb or Bi, the electronic permittivity was up to 40% off.", "The indices and the reflectance, at normal incidence, hold well below the gap and above the vibrations, and the polarisability is by Clausius and Mossotti's relation. A single permittivity is a mean over directions, and the single index and the reflectance follow from the mean electronic permittivity. The principal indices are listed lowest first, and the birefringence is their spread.", "Tensors have x along a and y in the plane of a and b, and a Born tensor is that of the atom at its site's listed position, with a row for each direction of the field. An element's sites are numbered in the structure's order.", "The listed frequencies are harmonic, at Γ and transverse, with each degenerate set given once, and a negative one is imaginary. Stability away from Γ wasn't calculated.", "The values leave out spin–orbit coupling.", "The remaining notes are on the crystal's structure and ground state.", "Without spin–orbit coupling, a narrow gap in r²SCAN+rVV10 of a compound of Sb, Te, Hg or Tl can be too wide as well as too narrow."], "caution": "Some of these results are doubtful; see the notes after them.", "values": {"static_permittivity": null, "electronic_permittivity": 7.7, "ionic_permittivity": null, "refractive_index": 2.78, "principal_refractive_indices": [1.92, 2.733, 3.458], "birefringence": 1.538, "reflectance_below_the_gap": 0.221, "electronic_polarisability_Å3_per_formula_unit": 47.7, "static_permittivity_tensor": null, "electronic_permittivity_tensor": [[8.08, 0, 1.54], [0, 3.69, 0], [1.54, 0, 11.3]], "born_charges_e": [{"site": "P", "mean": 3.48, "tensor": [[4.3, 0, -0.19], [0, 0.92, 0], [-2.06, 0, 5.23]]}, {"site": "Te", "mean": 5.92, "tensor": [[6.78, 0, -0.94], [0, 1.99, 0], [1.18, 0, 8.99]]}, {"site": "S1", "mean": -2.83, "tensor": [[-1.28, 0, -1.58], [0, -0.29, 0], [-0.45, 0, -6.91]]}, {"site": "S2", "mean": -0.75, "tensor": [[-1.75, 0, -0.34], [0, -0.17, 0], [-0.42, 0, -0.33]]}, {"site": "S3", "mean": -1.43, "tensor": [[-2.33, -0.05, 1.29], [-0.22, -0.73, 0.16], [1.17, 0.08, -1.25]]}], "infrared_active_frequencies_cm-1": [-50, -11, 85, 111, 125, 128, 172, 213, 225, 246, 263, 394, 444, 552, 553], "permittivity_that_each_adds": null, "other_optical_frequencies_cm-1": [-42, 34, 127, 132, 143, 166, 241, 252, 266, 301, 405, 435, 485, 583, 591], "highest_polar_longitudinal_frequency_cm-1": 610}, "structure": {"cell": {"a": 9.476, "b": 10.61, "c": 6.065, "beta": 108.35}, "sites": [["P", "4i", 0.2344, 0, 0.6961], ["Te", "2a", 0, 0, 0], ["S", "4i", 0.2465, 0, 0.3669], ["S", "4i", 0.4704, 0, 0.8163], ["S", "8j", 0.1445, 0.1547, 0.7939]], "relaxed_in": "r²SCAN+rVV10", "starting_structure": "a calculated one from the Alexandria database"}, "ground_state": {"method": "r²SCAN+rVV10", "program": "dft", "energy_above_hull_meV_per_atom": 87, "magnetic_order": "none"}, "notes_on_the_results": {"notes": ["Light that passes straight through the layers has indices of 2.733 and 3.458, which differ by 0.725. The least direct gap is only 1.05 eV in r²SCAN+rVV10, whose gaps are usually too narrow, so the electronic permittivity and the figures that grow with it may be too large. In our tests r²SCAN's ε∞ was 7% above measurement in GaAs, but 29% in Cu₂O, whose band edge has d states.", "The static permittivity is too unsure to count as a result. A vibration at Γ is imaginary, at 50i cm⁻¹, so in r²SCAN+rVV10 the crystal would distort, unless zero-point motion or heat holds it. The ions' response holds only at a minimum. Moving the atoms along the vibration at 50i cm⁻¹ would lower the space group to C2. From the electrons and the real vibrations alone, the static permittivity would be 4.00 along b, and from 14.9 to 47.8 in the plane of a and c, with a mean of 22.2.", "The lowest optical vibration's kinetic energy is 100% S, and the highest one's 66% P and 34% S.", "By site, the lowest vibration's kinetic energy is 51% S1, 29% S2 and 19% S3.", "The structure's symmetry forbids piezoelectricity."]}, "run_times": {"this_property": ["r²SCAN+rVV10 finite-difference Γ-point phonons with their ground state (11 atoms, 80 k-points): 2.7 min on 16 vCPUs (Intel Xeon).", "r²SCAN DFPT permittivity and Born charges with their ground state (11 atoms, 80 k-points, 150-point k-mesh for the density and further k-points of its own for the field's response): 1.9 min on 16 vCPUs (Intel Xeon).", "Together these used 74 vCPU-minutes."]}}